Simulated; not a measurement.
{"formula": "Pd6GeSb2", "space_group": "P-62m", "property": "orbital make-up of the electronic states", "method": {"name": "r²SCAN, with Löwdin's projections of the states", "program": "our DFT code", "known_error": "In our tests on 61 crystals, our DFT code and VASP agreed within 0.05 eV on a centre and 1 point on a share nine times in ten, but another choice of orbitals often changes a share by 10 to 60% of itself, and typically moves a centre by 0.1 eV, or by 0.3 for an early metal's d and 0.7 for a metal's p."}, "notes": ["Our DFT code projects the states on free atoms' orbitals, made orthogonal by Löwdin's method, and our own script averages over energy, so counts and shares are approximate.", "A shell's centre is the mean energy of the middle 80% of its filled states, over all its element's atoms, and its marks are the means around their 10% and 90% points. Its count includes its share of the bonds, so a formally empty shell has one too.", "Energies are from the Fermi level, and states are counted down to −12 eV, or −17 for Ge 4s, Ge 4p, Sb 5s and Sb 5p. A shell may have gaps between its marks, so its centre is a mean and needn't be a level. Weight in a distant band can pull a mark far out, and the centre too.", "Densities of states are of both spins, and are converged to about 5%, except beside narrow peaks and in dips. Those at the Fermi level are averaged over about 0.1 eV, so beside a steep edge they take in its tail.", "The rest of the states lies in shells that aren't named, such as most elements' outer s, or in no orbital, as between the atoms. Most metals' empty p shells aren't projected on, so their neighbours' counts and shares take in part of that weight.", "These states are calculated without spin–orbit coupling, which would split Sb 5p."], "structure": {"cell": {"a": 6.996, "c": 3.554}, "sites": [["Pd", "3f", 0.3825, 0, 0], ["Pd", "3g", 0.7453, 0, 0.5], ["Ge", "1a", 0, 0, 0], ["Sb", "2d", "1/3", "2/3", 0.5]], "relaxed_in": "r²SCAN", "starting_structure": "a calculated one from the Alexandria database"}, "values": {"filled_shells": {"Pd 4d": {"electrons_per_atom": 9.4, "centre_eV": -3.59, "lower_mark_eV": -5.6, "upper_mark_eV": -2.1}, "Ge 4s": {"electrons_per_atom": 1.4, "centre_eV": -9.96, "lower_mark_eV": -11.1, "upper_mark_eV": -2.8}, "Ge 4p": {"electrons_per_atom": 2.7, "centre_eV": -4.81, "lower_mark_eV": -6.6, "upper_mark_eV": -1.3}, "Sb 5s": {"electrons_per_atom": 1.6, "centre_eV": -10.35, "lower_mark_eV": -11.9, "upper_mark_eV": -2.7}, "Sb 5p": {"electrons_per_atom": 3.3, "centre_eV": -4.59, "lower_mark_eV": -6.6, "upper_mark_eV": -1.0}}, "states_at_the_fermi_level_per_eV_per_atom": 0.48, "mean_states_per_eV_per_atom_in_ranges_from_the_fermi_level": {"−1.5 to 0 eV": 0.29, "−0.3 to 0 eV": 0.32, "0 to 0.3 eV": 0.42, "0 to 1.5 eV": 0.41}, "shares_at_the_fermi_level_percent": {"Pd 4d": 46, "Sb 5p": 28, "Sb 5s": 8, "Ge 4p": 7, "Ge 4s": 2, "the rest": 9}, "states_at_the_fermi_level_per_eV_per_atom_of_its_element": {"Pd 4d": 0.33, "Ge 4s": 0.071, "Ge 4p": 0.3, "Sb 5s": 0.18, "Sb 5p": 0.6}}, "ground_state": {"method": "r²SCAN", "program": "our DFT code", "energy_above_hull_meV_per_atom": 8, "magnetic_order": "none"}, "notes_on_the_results": {"notes": ["Within 1.5 eV of the Fermi level the density of states, per eV and atom and averaged over about 0.1 eV, is highest (0.54) at +0.65 eV. Within 1.5 eV of the Fermi level it is lowest (0.16) at −0.55 eV."]}, "run_times": {"this_property": ["Our DFT code, r²SCAN single point with density of states (9 atoms, 360 k-points, 2,299-point k-mesh for the density of states): 24 s on 16 vCPUs (AMD EPYC)."]}}